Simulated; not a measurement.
{"formula": "Ni2TiGa", "space_group": "P6_3/mmc", "property": "plasma frequency and Fermi velocity", "method": {"name": "r²SCAN", "program": "The DFT code and BoltzTraP2 26.3.1", "known_error": "In our tests on 28 metals, its plasma frequencies missed the measured ones by 13% in the median and were mostly too high, most of all in the magnets Fe and FeSn, at 1.7 and 2.6 times the measured."}, "notes": ["BoltzTraP2 interpolated the bands from 6930 irreducible k-points. The sums over the Fermi surface are at 300 K, without spin–orbit coupling. The plasma frequency is Drude's, unscreened. All electrons are taken to have one mean free path λ, which isn't calculated. Correlations that make electrons heavier are left out."], "values": {"plasma_frequency_eV": 4.11, "rms_fermi_velocity_1e5_m_per_s": 3.58, "resistivity_times_mean_free_path_1e-16_ohm_m2": 11.1, "lowest_plasma_frequency_eV": 3.25, "highest_plasma_frequency_eV": 4.48, "resistivity_times_mean_free_path_along_best_axis_1e-16_ohm_m2": 9.72, "resistivity_times_mean_free_path_along_worst_axis_1e-16_ohm_m2": 15.7}, "structure": {"cell": {"a": 3.975, "c": 7.606}, "sites": [["Ni", "4f", "1/3", "2/3", 0.5869], ["Ti", "2c", "1/3", "2/3", 0.25], ["Ga", "2a", 0, 0, 0]], "relaxed_in": "r²SCAN", "starting_structure": "a calculated one from the Alexandria database"}, "ground_state": {"method": "r²SCAN", "program": "dft", "energy_above_hull_meV_per_atom": 34, "magnetic_order": "none"}, "notes_on_the_results": {"notes": ["The plasma frequency is 4.48 eV in the ab plane and 3.25 along c, with a root mean square of 4.11. On their own k-mesh, these sums have 0.66 states per eV and atom at the Fermi level.", "The resistivity times λ is 9.72 × 10⁻¹⁶ Ω m² in the ab plane and 15.7 along c, with a harmonic mean of 11.1.", "The remaining notes are on the crystal's structure and ground state.", "The crystal lies 34 meV per atom above another structure of this formula, a measured one (COD 1522461) in space group Fm-3m."]}, "run_times": {"this_property": ["r²SCAN single point with band energies, 2 runs (8 atoms, 500 k-points): 11 s (bands at 76 k-points) and 17 s (bands at 165 k-points) on 4 vCPUs (Intel Xeon).", "r²SCAN single point with band energies, 14 runs (8 atoms, 500 k-points): from 7 s (bands at 392 k-points) to 20 s (bands at 1,386 k-points) on 16 vCPUs (AMD EPYC), summing to 3.2 min.", "BoltzTraP2, band interpolation and Boltzmann transport, 5 runs (8 atoms, 5 bands): from 3 s (76 irreducible k-points) to 61 s (2,600 irreducible k-points) on 4 vCPUs (Intel Xeon), summing to 82 s.", "BoltzTraP2, band interpolation and Boltzmann transport (8 atoms, 5 bands, 6,930 irreducible k-points): 4.6 min on 32 vCPUs (Intel Xeon).", "Together these used 3.4 vCPU-hours."]}}